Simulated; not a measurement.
{"formula": "AgSnVO5", "space_group": "C2/c", "property": "Seebeck coefficient against doping and temperature", "of": {"carriers": "holes"}, "method": {"name": "Boltzmann equation at a constant relaxation time, on HSE06's bands with spin–orbit coupling, as our own script fitted them to its levels and r²SCAN's", "program": "The DFT code and BoltzTraP2 26.3.1", "known_error": "In our only tests with gaps over 1 eV in r²SCAN, on three oxides and TiCoSb, whose gaps reach 2.2 eV, it fell short of all 14 measured coefficients, typically by a third."}, "notes": ["BoltzTraP2 interpolated the bands from 128 k-points that symmetry leaves distinct, and misses further points near the edges by about 1 meV.", "Each mass is that of one parabolic band with as many holes and the same conductivity or Seebeck coefficient.", "The values without an axis are for grains of all orientations side by side. In so low a symmetry the axes are the conductivity's principal ones, which are found anew at each doping and temperature.", "While one sign of carrier conducts, the coefficient depends on how the relaxation time changes with energy, and not on its length. The second set of values has scattering in proportion to the density of states, which in doped crystals missed measurements by more, nearly always falling short, and sometimes had the wrong sign.", "Doping only moves the Fermi level in the static crystal's bands, which is crude at 10²¹ per cm³. Phonon drag and polarons are left out, and whether the crystal can be so doped or so heated isn't calculated.", "The remaining notes are on the crystal's structure and ground state.", "r²SCAN puts Cu's and Ag's filled d levels too high, so such a compound's gap is typically 0.8 to 1.5 eV too narrow, and can close."], "caution": "Some of these results are doubtful; see the notes after them.", "structure": {"cell": {"a": 7.106, "b": 9.016, "c": 7.356, "beta": 113.69}, "sites": [["Ag", "4e", 0, 0.3307, 0.25], ["Sn", "4a", 0, 0, 0], ["V", "4e", 0, 0.6734, 0.25], ["O", "4e", 0, 0.0801, 0.25], ["O", "8f", 0.0937, 0.2123, 0.6206], ["O", "8f", 0.1925, 0.4366, 0.9112]], "relaxed_in": "r²SCAN", "starting_structure": "a calculated one from the Alexandria database"}, "values": {"net_doping_per_cm3": [1e+18, 1e+19, 1e+20, 1e+21], "seebeck_coefficient_microvolt_per_K": {"300 K": [768, 569, 371, 171], "600 K": [800, 602, 403, 201], "900 K": [818, 619, 421, 219]}, "seebeck_coefficient_with_scattering_by_density_of_states_microvolt_per_K": {"300 K": [756, 557, 359, 165], "600 K": [807, 609, 410, 211], "900 K": [829, 630, 432, 231]}, "seebeck_coefficient_by_axis_microvolt_per_K": {"best conducting": {"300 K": [763, 565, 366, 167], "600 K": [796, 597, 398, 196], "900 K": [811, 612, 414, 211]}, "second": {"300 K": [757, 558, 360, 158], "600 K": [794, 595, 397, 196], "900 K": [820, 622, 423, 223]}, "third": {"300 K": [846, 648, 448, 238], "600 K": [839, 640, 441, 234], "900 K": [841, 643, 444, 240]}}, "conductivity_over_relaxation_time_1e18_per_ohm_m_s": {"300 K": [0.0047, 0.047, 0.46, 4.3], "600 K": [0.0034, 0.034, 0.33, 3.1], "900 K": [0.0026, 0.026, 0.25, 2.4]}, "conductivity_over_relaxation_time_by_axis_1e18_per_ohm_m_s": {"best conducting": {"300 K": [0.0086, 0.086, 0.85, 7.8], "600 K": [0.006, 0.059, 0.59, 5.5], "900 K": [0.0044, 0.044, 0.44, 4.1]}, "second": {"300 K": [0.0044, 0.044, 0.43, 3.9], "600 K": [0.0029, 0.029, 0.28, 2.6], "900 K": [0.0022, 0.022, 0.22, 2.0]}, "third": {"300 K": [0.0011, 0.011, 0.11, 1.3], "600 K": [0.0012, 0.012, 0.12, 1.2], "900 K": [0.0011, 0.011, 0.11, 1.1]}}, "fermi_level_below_the_valence_band_top_eV": {"300 K": [-0.18, -0.12, -0.06, 0.0], "600 K": [-0.41, -0.29, -0.17, -0.04], "900 K": [-0.64, -0.46, -0.28, -0.1]}, "conductivity_mass_in_electron_masses": {"300 K": [6.0, 6.0, 6.1, 6.5], "600 K": [8.4, 8.4, 8.5, 9.0], "900 K": [11, 11, 11, 12]}, "seebeck_mass_in_electron_masses": {"300 K": [8.4, 8.4, 8.3, 7.4], "600 K": [5.4, 5.4, 5.3, 4.8], "900 K": [4.1, 4.1, 4.1, 3.8]}, "highest_power_factor_over_relaxation_time_1e10_W_per_m_K2_s": {"300 K": 13, "600 K": 13, "900 K": 11}, "doping_at_that_power_factor_per_cm3": {"300 K": 9e+20, "600 K": 1e+21, "900 K": 1e+21}, "seebeck_coefficient_at_that_power_factor_microvolt_per_K": {"300 K": 185, "600 K": 201, "900 K": 219}, "gap_of_these_bands_eV": 2.76}, "ground_state": {"method": "r²SCAN", "program": "dft", "energy_above_hull_meV_per_atom": 33, "magnetic_order": "none"}, "notes_on_the_results": {"notes": ["The holes are so heavy that they may hop rather than move in bands, which the calculation assumes.", "The bands are r²SCAN's, corrected by a fit to HSE06's own levels at 40 k-points. Near the edges the fit misses a point that is left out of it by about 1 meV, on average.", "The bands have a gap of 2.76 eV, against a gap of 1.59 eV in r²SCAN with spin–orbit coupling.", "Within 0.3 eV of their top, the valence bands have maxima at the zone-boundary point k = (0.5, 0.5, 0) (2 valleys) and at the zone-boundary point k = (0, 0, 0.5) (one valley, 0.17 eV lower). Here k is in the reciprocal axes of the conventional cell. Valleys with a barrier of under 15 meV between them count as one.", "The highest power factor is sought among the dopings of 10¹⁷ to 10²¹ per cm³ that give the coefficient the carriers' own sign, and leave the Fermi level within 0.5 eV of the gap. At 600 and 900 K it is still rising at one of those limits."]}, "run_times": {"this_property": ["r²SCAN+SOC single point with band energies, 5 runs (16 atoms, 45 k-points): from 6 s (bands at 10 k-points) to 70 s (bands at 54 k-points) on 16 vCPUs, summing to 2.6 min.", "Gaussian-process model of a hybrid's correction to the bands, 3 runs: 1 to 2 s each on 4 vCPUs (AMD EPYC), summing to 4 s.", "HSE06+SOC single point with band energies, 3 runs (16 atoms, 3×3×3 k-mesh, light settings): from 1.8 min (bands at 9 k-points) to 3.0 min (bands at 12 k-points) on 16 vCPUs, summing to 6.9 min.", "BoltzTraP2, band interpolation and Boltzmann transport (16 atoms, 12 bands, 128 irreducible k-points): 6 s on 4 vCPUs (AMD EPYC).", "BoltzTraP2, band interpolation and search for valleys (16 atoms, 12 bands, 128 irreducible k-points): 2 s on 4 vCPUs (AMD EPYC).", "Together these used 2.5 vCPU-hours."]}}